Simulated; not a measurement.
{"formula": "CaAl2O4", "space_group": "P2_1/c", "property": "point defect", "of": {"defect": "Mn on Al's site", "site": ["Al", "4e", 0.304, 0.0976, 0.8901]}, "method": {"name": "r²SCAN supercell at one k-point, searched from several starting structures in PBEsol, corrected for its size, and set against HSE06's band edges", "program": "VASP 6.6.1, with our DFT code for the band edges and the permittivity, and pydefect 0.10.1 for the correction", "known_error": "Twenty-nine levels of Ti to Cu, nearly all in tetrahedral semiconductors, were 0.2 eV from measured ones on average, but both in gaps of over 3.5 eV were 0.8 too high; formation energies were 0.5 eV off for Schottky and Frenkel pairs, nearly all in halides, and a like calculation of neutral oxygen vacancies was 0.8 eV off."}, "notes": ["Charges from +4 to −2 were calculated, in a supercell of 112 atoms whose images lie 11.7 Å apart. There, at one mean-value k-point, away from Γ, VASP relaxed 42 defect structures with PBEsol, and then, with r²SCAN, the best at each charge that the defect held. A relaxation stops, often at its first step in the second functional, once it is predicted to gain under 4 meV more in the first or 8 meV in the second, and that gain is counted. One that runs out of steps may have up to 50 meV left. The size correction (after Kumagai and Oba) uses a static permittivity of 7.9 to 11.0 by axis. Of two sites it is on the one that is lowest at a charge of +4, by 0.07 eV in PBEsol. Its other charges were started only there, and on another site its levels may differ. Of the four sites that Al has, only three were calculated.", "Only the nearest neighbours are listed, so longer bonds may be left out.", "The remaining notes are on the crystal's structure and ground state.", "The measured crystal that matches it was made under high pressure, and may be only metastable at normal pressure.", "A real form can lie above another if it is made at high pressure or temperature. DFT can also misrank two forms, as r²SCAN puts rutile above anatase, and hcp Co above bcc.", "The gap in r²SCAN is typically 20 to 30% too narrow, by our tests."], "caution": "Some of these results are doubtful; see the notes after them.", "structure": {"cell": {"a": 7.937, "b": 8.604, "c": 10.274, "beta": 94.99}, "sites": [["Ca", "4e", 0.0008, 0.2141, 0.128], ["Ca", "4e", 0.4653, 0.2413, 0.1461], ["Al", "4e", 0.1787, 0.5559, 0.1388], ["Al", "4e", 0.2255, 0.0591, 0.3682], ["Al", "4e", 0.2934, 0.6081, 0.6162], ["Al", "4e", 0.304, 0.0976, 0.8901], ["O", "4e", 0.0212, 0.5156, 0.8301], ["O", "4e", 0.151, 0.7424, 0.0726], ["O", "4e", 0.2147, 0.0654, 0.0393], ["O", "4e", 0.23, 0.2442, 0.2921], ["O", "4e", 0.2712, 0.0777, 0.5376], ["O", "4e", 0.2844, 0.5752, 0.2974], ["O", "4e", 0.3495, 0.5665, 0.7824], ["O", "4e", 0.4886, 0.6578, 0.5612]], "relaxed_in": "r²SCAN", "starting_structure": "a measured one from the Crystallography Open Database"}, "values": {"stable_charges": null, "transition_levels": null, "formation_energy_with_fermi_level_at_valence_band_top_eV": null, "formation_energy_with_fermi_level_in_mid_gap_eV": null}, "ground_state": {"method": "r²SCAN", "program": "our DFT code", "energy_above_hull_meV_per_atom": 10, "magnetic_order": "none"}, "notes_on_the_results": {"notes": ["The band edges are HSE06's, by our DFT code, 6.3 eV apart. Aligned by the mean electrostatic potential, HSE06's valence-band top lies 0.82 eV below r²SCAN's, and its conduction-band bottom 0.19 eV above r²SCAN's, whose gap is 5.26 eV with the supercell's settings. Unless it is said below, a deep level stays put while those edges move, so its depth changes by that edge's shift.", "The defect's levels aren't settled, since at a charge of +4 and +3 a run didn't finish or didn't settle.", "The study goes on without counting those runs of the defect, so none of the numbers below is settled. That leaves no calculated state at a charge of +4, though one there may be stable. It may lie far lower, so any formation energy below may be far too high, and any charge beyond those that were calculated is a guess. As the Fermi level rises through the gap, the defect's charge goes from +3 to +2, then +1, then 0, then −1. (+3/+2) lies 0.85 eV above the valence-band top and 5.41 eV below the conduction-band bottom. (+2/+1) lies 1.29 eV above the valence-band top and 4.97 eV below the conduction-band bottom. (+1/0) lies 2.47 eV above the valence-band top and 3.79 eV below the conduction-band bottom. (0/−1) lies 3.79 eV above the valence-band top and 2.47 eV below the conduction-band bottom.", "At a charge of +3, with three unpaired electrons and 64% of the atoms' spin on one Mn, it has 4 O at 1.71 to 1.75 Å, where Al had 4 O at 1.76 Å. At a charge of +2, with two unpaired electrons and 91% of the atoms' spin on one Mn, it has 4 O at 1.71 Å, where Al had 4 O at 1.76 Å. At a charge of +1, with three unpaired electrons and 92% of the atoms' spin on one Mn, it has 4 O at 1.80 to 1.83 Å, where Al had 4 O at 1.76 Å, and lies 0.4 Å off the site. At a charge of 0, with four unpaired electrons and 94% of the atoms' spin on one Mn, it has 4 O at 1.86 to 2.03 Å, where Al had 4 O at 1.76 Å, and lies 0.4 Å off the site. At a charge of −1, with five unpaired electrons and 94% of the atoms' spin on one Mn, it has 4 O at 1.99 to 2.02 Å, where Al had 4 O at 1.76 Å.", "Formation energy, not settled: 1.18 eV with the Fermi level in mid-gap (−3.43 eV at the valence-band top and −1.30 eV at the conduction-band bottom), under the conditions of growth that favour the defect most, with chemical potentials, counted from the elements at 0 K, of −2.18 eV for Mn and −5.04 eV for Al, in equilibrium with solid CaMn₂O₄. Where the energy is below zero, the defect would form until it had moved the Fermi level.", "At a charge of −1 the defect can capture a hole from the valence-band top, which frees 3.79 eV. Its luminescence isn't settled, since its levels aren't, so these numbers are only for information. The atoms then move, by 5.4 amu^½ Å in mass-weighted distance, and give 1.46 eV to phonons, so the emission peaks at 2.32 eV. Of that relaxation, 0.44 eV is the correction for the cell's size, mostly for the ions' polarisation beyond it. The motion and its forces are only those within the cell. By the forces that set off that motion, the phonons' mean energy is 67 meV, and so the Huang–Rhys factor is 22. That makes the band 0.74 eV wide at half its height in the cold, and 0.79 eV at 300 K. The two states' parabolas cross 0.92 eV up, which is the classical barrier to capture without light. Any error in HSE06's gap passes into these energies.", "At a charge of +3 and +2 at least one starting structure didn't settle, or rearranged the whole cell, and is left out. It didn't settle on every site, so a lower one may have been missed. Where Mn has a partly filled d or f shell, its levels are less sure, since r²SCAN misplaces such a shell.", "The remaining notes are on the crystal's structure and ground state.", "The crystal lies 10 meV per atom above another structure of this formula, one from the Materials Project in space group P2_1/m."]}, "run_times": {"this_property": ["Our DFT code, r²SCAN single point (56 atoms, 18 k-points): 10 s on 16 vCPUs (AMD EPYC).", "Our DFT code, HSE06 single point with band energies (56 atoms, 8 k-points, bands at 2 k-points): 3.9 min on 16 vCPUs (AMD EPYC).", "Our DFT code, r²SCAN single point with band energies (56 atoms, 36 k-points, bands at 4 k-points): 15 s on 16 vCPUs (AMD EPYC).", "Our DFT code, r²SCAN DFPT Γ-point phonons, permittivity and Born charges with their ground state (56 atoms, 18 k-points, further k-points of its own for the field's response): 2.3 min on 16 vCPUs (AMD EPYC).", "pydefect, finite-size charge corrections, 40 runs: 2 to 4 s each on 4 vCPUs, summing to 93 s.", "Its runs, timed or not, include those on the perfect crystal, and any on an element, but not those behind its hull of competing phases."]}}